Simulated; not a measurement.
{"formula": "Rb2BaUTe4", "space_group": "P2/m", "property": "Bader charges", "method": {"name": "r²SCAN+rVV10, with Bader's analysis of the density", "program": "our DFT code", "known_error": "In our tests on over 100 crystals, our DFT code's and VASP's mean charges of an element differed by 0.01 e in the median, and by about 0.3 e at most, in perchlorates, where our DFT code's match a calculation with all the electrons."}, "notes": ["A Bader charge is not an oxidation state: in a salt it's usually smaller, and in an alloy it also counts how the atoms share the space.", "Our own script averages the atoms' charges, and gives any maximum of the density on a bond between two like atoms of a non-metal or metalloid to those atoms.", "The values leave out spin–orbit coupling.", "The remaining notes are on the crystal's structure and ground state.", "A partly filled 5f shell has several states in r²SCAN, and a calculation can end in one that is up to 0.1 eV per atom above the lowest, with another gap and another ranking of the magnetic orders.", "The ground state's moments on uranium are the spins alone, without the orbital moments that spin–orbit coupling brings. The real moments on uranium, and their order, may be quite different, or they may vanish.", "Spin–orbit coupling, which is left out, splits the 5f bands of uranium, and may change the band gap markedly.", "r²SCAN+rVV10 can choose the wrong magnetic order, or give one to a crystal that really has none."], "caution": "The crystal's structure or ground state is in some doubt; see the notes after the results.", "values": {"mean_charges_e": {"Rb": 0.78, "Ba": 1.39, "U": 1.83, "Te": -1.2}, "mean_basin_volumes_Å3": {"Rb": 31.1, "Ba": 29.0, "U": 23.9, "Te": 54.2}}, "structure": {"cell": {"a": 8.372, "b": 4.746, "c": 8.784, "beta": 107.77}, "sites": [["Rb", "1a", 0, 0, 0], ["Rb", "1e", 0.5, 0.5, 0], ["Ba", "1f", 0, 0.5, 0.5], ["U", "1g", 0.5, 0, 0.5], ["Te", "2m", 0.2731, 0, 0.7121], ["Te", "2n", 0.2903, 0.5, 0.296]], "relaxed_in": "r²SCAN+rVV10", "starting_structure": "a calculated one from the Alexandria database"}, "ground_state": {"method": "r²SCAN+rVV10", "program": "our DFT code", "energy_above_hull_meV_per_atom": 15, "magnetic_order": "antiferromagnetic", "kind_of_order_is_decided_in_this_method": false}, "notes_on_the_results": {"notes": ["The remaining notes are on the crystal's structure and ground state.", "In r²SCAN+rVV10, a gap as narrow as this crystal's is often half the real one, or less."]}, "run_times": {"this_property": ["Our DFT code, r²SCAN+rVV10 single point with Bader charges (16 atoms, 144 k-points, spin-polarised): 1.8 min on 16 vCPUs (Intel Xeon)."]}}